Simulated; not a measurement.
{"material": "amorphous Ga₀.₈Nb₀.₂O₁.₇ on GaN", "family": "amorphous insulators on GaN and silicon carbide", "design": {"channel": "GaN", "host": "Ga", "guest": "Nb", "share": 0.2, "nitrogen": 0}, "what": "one periodic stack of amorphous Ga₀.₈Nb₀.₂O₁.₇ and GaN(0001), with two interfaces", "formula": "Ga157Nb9H18N120O87", "method": "Quenched from the melt with the learned potential PET-MAD, and partly relaxed in r²SCAN with the channel's inner planes held. The barriers use this stack's line-up, HSE06 edges for the channel, and dielectric-dependent PBE0 edges for the vibrating glass. The channel is two mirrored halves, whose backs are capped with hydrogen and face each other across a gap.", "check_against_measurements": {"summary": "Barriers for holes were compared with 18 photoemission values from three groups, mostly of simple oxides on GaN. A change of insulator within one group's values was 0.63 eV off, against 1.03 eV for predicting no change, but among the metal oxides alone it was hardly better than predicting no change. Barriers for electrons failed the same check (1.6 eV off, no better than no change), and oxynitrides, the interface's own dipole and the other properties are unchecked.", "properties": {"barrier for holes": {"bar": "missed, with an error in a change of 0.63 eV, where 0.5 was allowed and predicting no change gives 1.03", "least_change_taken_as_resolved": "0.65 eV"}}, "failed": {"barrier for electrons": "an error in a change of 1.63 eV, against a bar of 0.50 and 1.60 for predicting no change"}}, "known_limit": "Against 12 measured cases on GaN and SiC, ten of this method's conduction edges were within about 0.8 eV, as often high as low. MgO's was about 3 eV too low, and that of an oxide of Al and Ti 1.5 eV too high. So a change in the barrier for electrons between insulators was no better than predicting none.", "caveats": ["By our own rule, a cell is partly crystallised if its cations' strongest Bragg peak is over half a perfect crystal's. Glassy ones have 0.15 to 0.4 of it, and some lie between.", "The hybrid's gaps of these glasses can miss those of real films by about 2 eV either way. Silica's is 9.9 eV against a measured 8.9 (Afanas'ev and Stesmans, 2000), and MgO's barriers on GaN are 2.3 eV for holes and 0.1 for electrons, against a measured 1.2 and 2.8 (Supardan and colleagues, 2019)."], "against_photoemission": "This very pair wasn't compared. In the check's Ga₂O₃ on GaN, the insulator's conduction edge over the channel's valence edge is 0.38 eV below one group's measured value, and the barrier for holes is within 0.1 eV of one group's measured value. This design may miss by another amount.", "quench_ps": 14.1, "partly_crystallised": false, "strongest_bragg_peak_of_the_cations": 0.283, "barriers_ev": {"electrons": 1.135, "holes": 1.117}, "r2scan_gap_at_one_k_point_ev": 1.938, "largest_force_left_ev_angstrom": 0.073, "structure_from_learned_potential": {"lattice_angstrom": [[9.567, 5.524, 0.0], [-9.567, 5.524, 0.0], [0.0, 0.0, 48.352]], "sites_fractional": [["Ga", 0.996, 0.4979, 0.5809], ["Ga", 0.1671, 0.8329, 0.5815], ["Ga", 0.0002, 0.0045, 0.5814], ["Ga", 0.169, 0.34, 0.5819], ["Ga", 0.3418, 0.671, 0.5801], ["Ga", 0.3284, 0.1646, 0.5819], ["Ga", 0.5051, 0.5006, 0.5789], ["Ga", 0.67, 0.8414, 0.5779], ["Ga", 0.4966, 0.9994, 0.5825], ["Ga", 0.657, 0.3281, 0.5796], ["Ga", 0.8345, 0.6715, 0.5799], ["Ga", 0.8311, 0.1716, 0.5799], ["N", 0.1677, 0.6647, 0.5685], ["N", 0.3312, 0.9995, 0.5679], ["N", 0.1669, 0.1717, 0.5683], ["N", 0.3373, 0.5019, 0.5671], ["N", 0.5009, 0.8391, 0.5661], ["N", 0.4935, 0.3293, 0.5666], ["N", 0.6684, 0.671, 0.5667], ["N", 0.8393, 0.0086, 0.5662], ["N", 0.6614, 0.1641, 0.5669], ["N", 0.8279, 0.4988, 0.5674], ["N", 0.0029, 0.838, 0.5677], ["N", 0.0018, 0.3362, 0.5674], ["Ga", 0.1669, 0.6664, 0.5274], ["Ga", 0.3335, 1.0, 0.5274], ["Ga", 0.167, 0.1676, 0.5275], ["Ga", 0.3334, 0.5, 0.5268], ["Ga", 0.4998, 0.8346, 0.5264], ["Ga", 0.4987, 0.3321, 0.5264], ["Ga", 0.667, 0.6672, 0.5263], ["Ga", 0.8351, 0.0018, 0.5264], ["Ga", 0.6654, 0.1654, 0.5268], ["Ga", 0.8326, 0.4996, 0.5269], ["Ga", 0.0009, 0.8346, 0.5271], ["Ga", 0.0007, 0.3337, 0.527], ["N", 0.0, 0.5, 0.5133], ["N", 0.1667, 0.8333, 0.5133], ["N", 0.0, 0.0, 0.5133], ["N", 0.1667, 0.3333, 0.5133], ["N", 0.3333, 0.6667, 0.5133], ["N", 0.3333, 0.1667, 0.5133], ["N", 0.5, 0.5, 0.5133], ["N", 0.6667, 0.8333, 0.5133], ["N", 0.5, 0.0, 0.5133], ["N", 0.6667, 0.3333, 0.5133], ["N", 0.8333, 0.6667, 0.5133], ["N", 0.8333, 0.1667, 0.5133], ["Ga", 0.0, 0.5, 0.4729], ["Ga", 0.1667, 0.8333, 0.4729], ["Ga", 0.0, 0.0, 0.4729], ["Ga", 0.1667, 0.3333, 0.4729], ["Ga", 0.3333, 0.6667, 0.4729], ["Ga", 0.3333, 0.1667, 0.4729], ["Ga", 0.5, 0.5, 0.4729], ["Ga", 0.6667, 0.8333, 0.4729], ["Ga", 0.5, 0.0, 0.4729], ["Ga", 0.6667, 0.3333, 0.4729], ["Ga", 0.8333, 0.6667, 0.4729], ["Ga", 0.8333, 0.1667, 0.4729], ["N", 0.1667, 0.6667, 0.4596], ["N", 0.3333, 1.0, 0.4596], ["N", 0.1667, 0.1667, 0.4596], ["N", 0.3333, 0.5, 0.4596], ["N", 0.5, 0.8333, 0.4596], ["N", 0.5, 0.3333, 0.4596], ["N", 0.6667, 0.6667, 0.4596], ["N", 0.8333, 1.0, 0.4596], ["N", 0.6667, 0.1667, 0.4596], ["N", 0.8333, 0.5, 0.4596], ["N", 0.0, 0.8333, 0.4596], ["N", 1.0, 0.3333, 0.4596], ["Ga", 0.1667, 0.6667, 0.4191], ["Ga", 0.3333, 1.0, 0.4191], ["Ga", 0.1667, 0.1667, 0.4191], ["Ga", 0.3333, 0.5, 0.4191], ["Ga", 0.5, 0.8333, 0.4191], ["Ga", 0.5, 0.3333, 0.4191], ["Ga", 0.6667, 0.6667, 0.4191], ["Ga", 0.8333, 1.0, 0.4191], ["Ga", 0.6667, 0.1667, 0.4191], ["Ga", 0.8333, 0.5, 0.4191], ["Ga", 0.0, 0.8333, 0.4191], ["Ga", 1.0, 0.3333, 0.4191], ["N", 0.0, 0.5, 0.4059], ["N", 0.1667, 0.8333, 0.4059], ["N", 0.0, 0.0, 0.4059], ["N", 0.1667, 0.3333, 0.4059], ["N", 0.3333, 0.6667, 0.4059], ["N", 0.3333, 0.1667, 0.4059], ["N", 0.5, 0.5, 0.4059], ["N", 0.6667, 0.8333, 0.4059], ["N", 0.5, 0.0, 0.4059], ["N", 0.6667, 0.3333, 0.4059], ["N", 0.8333, 0.6667, 0.4059], ["N", 0.8333, 0.1667, 0.4059], ["Ga", 0.0, 0.5, 0.3654], ["Ga", 0.1667, 0.8333, 0.3654], ["Ga", 0.0, 0.0, 0.3654], ["Ga", 0.1667, 0.3333, 0.3654], ["Ga", 0.3333, 0.6667, 0.3654], ["Ga", 0.3333, 0.1667, 0.3654], ["Ga", 0.5, 0.5, 0.3654], ["Ga", 0.6667, 0.8333, 0.3654], ["Ga", 0.5, 0.0, 0.3654], ["Ga", 0.6667, 0.3333, 0.3654], ["Ga", 0.8333, 0.6667, 0.3654], ["Ga", 0.8333, 0.1667, 0.3654], ["N", 0.1667, 0.6667, 0.3522], ["N", 0.3333, 1.0, 0.3522], ["N", 0.1667, 0.1667, 0.3522], ["N", 0.3333, 0.5, 0.3522], ["N", 0.5, 0.8333, 0.3522], ["N", 0.5, 0.3333, 0.3522], ["N", 0.6667, 0.6667, 0.3522], ["N", 0.8333, 1.0, 0.3522], ["N", 0.6667, 0.1667, 0.3522], ["N", 0.8333, 0.5, 0.3522], ["N", 0.0, 0.8333, 0.3522], ["N", 1.0, 0.3333, 0.3522], ["H", 0.3333, 1.0, 0.3311], ["H", 0.1667, 0.1667, 0.3311], ["H", 0.3333, 0.5, 0.3311], ["H", 0.5, 0.8333, 0.3311], ["H", 0.6667, 0.6667, 0.3311], ["H", 0.6667, 0.1667, 0.3311], ["H", 0.8333, 0.5, 0.3311], ["H", 0.0, 0.8333, 0.3311], ["H", 1.0, 0.3333, 0.3311], ["Ga", 0.9994, 0.5015, 0.0016], ["Ga", 0.1693, 0.8327, 0.0014], ["Ga", 0.9969, 0.9984, 0.0004], ["Ga", 0.1665, 0.3323, 0.9998], ["Ga", 0.3281, 0.6602, 0.0019], ["Ga", 0.3317, 0.1612, 0.9995], ["Ga", 0.4963, 0.4985, 0.0018], ["Ga", 0.661, 0.8317, 0.0011], ["Ga", 0.4988, 0.9968, 0.0], ["Ga", 0.67, 0.334, 0.998], ["Ga", 0.8319, 0.6641, 0.0003], ["Ga", 0.8307, 0.1673, 0.9996], ["N", 0.1656, 0.666, 0.015], ["N", 0.335, 0.9993, 0.0142], ["N", 0.1656, 0.1641, 0.0125], ["N", 0.3291, 0.4951, 0.0148], ["N", 0.4952, 0.8294, 0.0135], ["N", 0.5001, 0.3305, 0.0116], ["N", 0.6653, 0.6658, 0.0133], ["N", 0.8301, 0.9997, 0.0133], ["N", 0.6646, 0.166, 0.0126], ["N", 0.8306, 0.4991, 0.0137], ["N", 0.9998, 0.8326, 0.0126], ["N", 0.9993, 0.3327, 0.0129], ["Ga", 0.1667, 0.6667, 0.0545], ["Ga", 0.334, 0.0001, 0.054], ["Ga", 0.167, 0.1666, 0.0534], ["Ga", 0.3324, 0.4991, 0.0545], ["Ga", 0.4994, 0.8331, 0.0539], ["Ga", 0.5005, 0.3324, 0.053], ["Ga", 0.6668, 0.6667, 0.0538], ["Ga", 0.833, 0.0004, 0.0537], ["Ga", 0.6666, 0.167, 0.0532], ["Ga", 0.8326, 0.4996, 0.0538], ["Ga", 0.0001, 0.8332, 0.0536], ["Ga", 0.0002, 0.3332, 0.0535], ["N", 0.0, 0.5, 0.067], ["N", 0.1667, 0.8333, 0.067], ["N", 0.0, 0.0, 0.067], ["N", 0.1667, 0.3333, 0.067], ["N", 0.3333, 0.6667, 0.067], ["N", 0.3333, 0.1667, 0.067], ["N", 0.5, 0.5, 0.067], ["N", 0.6667, 0.8333, 0.067], ["N", 0.5, 0.0, 0.067], ["N", 0.6667, 0.3333, 0.067], ["N", 0.8333, 0.6667, 0.067], ["N", 0.8333, 0.1667, 0.067], ["Ga", 0.0, 0.5, 0.1074], ["Ga", 0.1667, 0.8333, 0.1074], ["Ga", 0.0, 0.0, 0.1074], ["Ga", 0.1667, 0.3333, 0.1074], ["Ga", 0.3333, 0.6667, 0.1074], ["Ga", 0.3333, 0.1667, 0.1074], ["Ga", 0.5, 0.5, 0.1074], ["Ga", 0.6667, 0.8333, 0.1074], ["Ga", 0.5, 0.0, 0.1074], ["Ga", 0.6667, 0.3333, 0.1074], ["Ga", 0.8333, 0.6667, 0.1074], ["Ga", 0.8333, 0.1667, 0.1074], ["N", 0.1667, 0.6667, 0.1207], ["N", 0.3333, 1.0, 0.1207], ["N", 0.1667, 0.1667, 0.1207], ["N", 0.3333, 0.5, 0.1207], ["N", 0.5, 0.8333, 0.1207], ["N", 0.5, 0.3333, 0.1207], ["N", 0.6667, 0.6667, 0.1207], ["N", 0.8333, 1.0, 0.1207], ["N", 0.6667, 0.1667, 0.1207], ["N", 0.8333, 0.5, 0.1207], ["N", 0.0, 0.8333, 0.1207], ["N", 1.0, 0.3333, 0.1207], ["Ga", 0.1667, 0.6667, 0.1611], ["Ga", 0.3333, 1.0, 0.1611], ["Ga", 0.1667, 0.1667, 0.1611], ["Ga", 0.3333, 0.5, 0.1611], ["Ga", 0.5, 0.8333, 0.1611], ["Ga", 0.5, 0.3333, 0.1611], ["Ga", 0.6667, 0.6667, 0.1611], ["Ga", 0.8333, 1.0, 0.1611], ["Ga", 0.6667, 0.1667, 0.1611], ["Ga", 0.8333, 0.5, 0.1611], ["Ga", 0.0, 0.8333, 0.1611], ["Ga", 1.0, 0.3333, 0.1611], ["N", 0.0, 0.5, 0.1744], ["N", 0.1667, 0.8333, 0.1744], ["N", 0.0, 0.0, 0.1744], ["N", 0.1667, 0.3333, 0.1744], ["N", 0.3333, 0.6667, 0.1744], ["N", 0.3333, 0.1667, 0.1744], ["N", 0.5, 0.5, 0.1744], ["N", 0.6667, 0.8333, 0.1744], ["N", 0.5, 0.0, 0.1744], ["N", 0.6667, 0.3333, 0.1744], ["N", 0.8333, 0.6667, 0.1744], ["N", 0.8333, 0.1667, 0.1744], ["Ga", 0.0, 0.5, 0.2149], ["Ga", 0.1667, 0.8333, 0.2149], ["Ga", 0.0, 0.0, 0.2149], ["Ga", 0.1667, 0.3333, 0.2149], ["Ga", 0.3333, 0.6667, 0.2149], ["Ga", 0.3333, 0.1667, 0.2149], ["Ga", 0.5, 0.5, 0.2149], ["Ga", 0.6667, 0.8333, 0.2149], ["Ga", 0.5, 0.0, 0.2149], ["Ga", 0.6667, 0.3333, 0.2149], ["Ga", 0.8333, 0.6667, 0.2149], ["Ga", 0.8333, 0.1667, 0.2149], ["N", 0.1667, 0.6667, 0.2281], ["N", 0.3333, 1.0, 0.2281], ["N", 0.1667, 0.1667, 0.2281], ["N", 0.3333, 0.5, 0.2281], ["N", 0.5, 0.8333, 0.2281], ["N", 0.5, 0.3333, 0.2281], ["N", 0.6667, 0.6667, 0.2281], ["N", 0.8333, 1.0, 0.2281], ["N", 0.6667, 0.1667, 0.2281], ["N", 0.8333, 0.5, 0.2281], ["N", 0.0, 0.8333, 0.2281], ["N", 1.0, 0.3333, 0.2281], ["H", 0.3333, 1.0, 0.2492], ["H", 0.1667, 0.1667, 0.2492], ["H", 0.3333, 0.5, 0.2492], ["H", 0.5, 0.8333, 0.2492], ["H", 0.6667, 0.6667, 0.2492], ["H", 0.6667, 0.1667, 0.2492], ["H", 0.8333, 0.5, 0.2492], ["H", 0.0, 0.8333, 0.2492], ["H", 1.0, 0.3333, 0.2492], ["O", 0.9495, 0.3132, 0.8635], ["O", 0.1616, 0.3169, 0.9608], ["O", 0.6336, 0.1029, 0.8461], ["O", 0.2102, 0.8349, 0.9639], ["O", 0.0109, 0.395, 0.6765], ["O", 0.2202, 0.2336, 0.6628], ["O", 0.9084, 0.1065, 0.76], ["Ga", 0.3395, 0.3062, 0.6928], ["Ga", 0.3927, 0.663, 0.6883], ["O", 0.1282, 0.4087, 0.7628], ["Ga", 0.207, 0.5122, 0.7937], ["O", 0.7111, 0.3503, 0.9603], ["Ga", 0.5147, 0.3267, 0.9127], ["O", 0.629, 0.5955, 0.8647], ["O", 0.6092, 0.6672, 0.6603], ["O", 0.2019, 0.3933, 0.6193], ["Ga", 0.0181, 0.4455, 0.8924], ["O", 0.1486, 0.337, 0.8136], ["O", 0.5038, 0.1245, 0.7163], ["Nb", 0.456, 0.9544, 0.8334], ["Ga", 0.0765, 0.5623, 0.6947], ["Ga", 0.2765, 0.5028, 0.74], ["Ga", 0.9726, 0.6435, 0.6368], ["Ga", 0.4904, 0.8239, 0.7797], ["O", 0.3152, 0.4963, 0.6677], ["O", 0.5953, 0.8769, 0.8139], ["O", 0.5822, 0.9417, 0.7522], ["Nb", 0.0122, 0.7967, 0.7029], ["O", 0.1754, 0.6087, 0.8188], ["O", 0.3722, 0.6331, 0.7718], ["O", 0.8253, 0.1917, 0.6179], ["O", 0.1039, 0.6938, 0.6663], ["O", 0.7904, 0.7303, 0.7033], ["O", 0.146, 0.8027, 0.6196], ["Ga", 0.6362, 0.6463, 0.9013], ["Nb", 0.3511, 0.0009, 0.9378], ["Ga", 0.5378, 0.8573, 0.937], ["Ga", 0.7997, 0.2657, 0.8388], ["Ga", 0.0839, 0.7877, 0.8887], ["O", 0.2239, 0.9455, 0.909], ["O", 0.5086, 0.9904, 0.9615], ["O", 0.7802, 0.8245, 0.9113], ["Nb", 0.6181, 0.5881, 0.723], ["O", 0.6707, 0.0198, 0.9171], ["O", 0.4469, 0.345, 0.8246], ["Ga", 0.0188, 0.1889, 0.7916], ["Ga", 0.8319, 0.5186, 0.9383], ["O", 0.3874, 0.8077, 0.8584], ["Ga", 0.9943, 0.9854, 0.8493], ["O", 0.6696, 0.5056, 0.9166], ["O", 0.2995, 0.6251, 0.9642], ["O", 0.5196, 0.4905, 0.6176], ["O", 0.0886, 0.2557, 0.7143], ["Ga", 0.7485, 0.0559, 0.7395], ["Nb", 0.6468, 0.276, 0.7002], ["Ga", 0.6855, 0.5791, 0.6417], ["O", 0.9604, 0.6104, 0.7125], ["O", 0.9672, 0.9945, 0.9617], ["O", 0.0116, 0.5482, 0.9647], ["O", 0.0102, 0.6737, 0.922], ["Nb", 0.5998, 0.4318, 0.8475], ["O", 0.9619, 0.1617, 0.6613], ["O", 0.4879, 0.6568, 0.9189], ["O", 0.6747, 0.22, 0.6647], ["Ga", 0.9967, 0.1698, 0.9461], ["O", 0.9591, 0.4843, 0.6188], ["Ga", 0.8388, 0.0427, 0.6351], ["O", 0.3312, 0.0203, 0.6647], ["O", 0.7487, 0.4037, 0.8398], ["O", 0.1513, 0.1595, 0.7696], ["Ga", 0.1259, 0.3361, 0.6553], ["O", 0.5259, 0.1716, 0.9226], ["Ga", 0.3912, 0.5314, 0.6328], ["O", 0.6564, 0.8276, 0.9623], ["Ga", 0.3271, 0.188, 0.8463], ["Ga", 0.773, 0.9989, 0.8228], ["Ga", 0.5415, 0.8634, 0.6367], ["O", 0.3915, 0.8991, 0.7982], ["O", 0.5514, 0.727, 0.7095], ["O", 0.0972, 0.632, 0.8771], ["O", 0.8526, 0.1872, 0.8113], ["O", 0.8439, 0.182, 0.961], ["O", 0.4694, 0.9761, 0.6213], ["Ga", 0.7208, 0.2076, 0.9352], ["Ga", 0.1191, 0.3187, 0.8507], ["O", 0.6937, 0.9528, 0.6626], ["Nb", 0.0648, 0.1029, 0.7366], ["O", 0.2429, 0.6027, 0.7127], ["O", 0.3443, 0.0384, 0.8422], ["O", 0.9979, 0.8425, 0.8653], ["O", 0.1996, 0.857, 0.7124], ["Ga", 0.4714, 0.178, 0.6427], ["O", 0.3218, 0.1152, 0.962], ["O", 0.9992, 0.0295, 0.6198], ["O", 0.3535, 0.8146, 0.9254], ["O", 0.8349, 0.0107, 0.7106], ["O", 0.1601, 0.5034, 0.9218], ["O", 0.3651, 0.3585, 0.9171], ["O", 0.4016, 0.8003, 0.6652], ["O", 0.0422, 0.9073, 0.67], ["O", 0.4913, 0.2954, 0.6753], ["Ga", 0.8168, 0.8261, 0.9486], ["O", 0.0094, 0.9103, 0.7323], ["O", 0.1571, 0.1672, 0.8562], ["O", 0.8514, 0.3781, 0.9151], ["O", 0.3996, 0.4534, 0.7202], ["O", 0.646, 0.6222, 0.7575], ["O", 0.4522, 0.4918, 0.9648], ["O", 0.2215, 0.4759, 0.8707], ["Ga", 0.145, 0.06, 0.6453], ["O", 0.2545, 0.1468, 0.7155], ["Ga", 0.2727, 0.843, 0.6492], ["Ga", 0.2344, 0.633, 0.8536], ["Ga", 0.3233, 0.0339, 0.7038], ["Nb", 0.1671, 0.6645, 0.9404], ["O", 0.7964, 0.5064, 0.6559], ["O", 0.7836, 0.2234, 0.7171], ["Ga", 0.7929, 0.3363, 0.6361], ["Nb", 0.3347, 0.483, 0.9373], ["O", 0.3106, 0.1359, 0.6202], ["O", 0.9466, 0.0118, 0.8138], ["O", 0.4049, 0.6892, 0.6167], ["O", 0.8266, 0.9847, 0.8606], ["O", 0.8429, 0.6849, 0.6181], ["O", 0.6543, 0.4337, 0.7177], ["O", 0.8238, 0.6707, 0.9615], ["Ga", 0.8085, 0.0059, 0.8973], ["Ga", 0.9199, 0.2071, 0.6953], ["O", 0.6927, 0.8903, 0.6142], ["Ga", 0.7153, 0.8393, 0.6876], ["O", 0.9744, 0.1467, 0.9098], ["O", 0.4893, 0.2968, 0.8742], ["O", 0.6238, 0.2951, 0.6176]]}, "structure_after_r2scan": {"lattice_angstrom": [[9.567, 5.524, 0.0], [-9.567, 5.524, 0.0], [0.0, 0.0, 48.352]], "sites_fractional": [["Ga", 0.9943, 0.4949, 0.5804], ["Ga", 0.1651, 0.8303, 0.5808], ["Ga", 0.9984, 0.0007, 0.5811], ["Ga", 0.1666, 0.3357, 0.5813], ["Ga", 0.34, 0.6667, 0.5799], ["Ga", 0.3263, 0.1609, 0.5811], ["Ga", 0.5033, 0.4973, 0.5789], ["Ga", 0.6685, 0.8384, 0.5779], ["Ga", 0.4933, 0.9923, 0.5828], ["Ga", 0.6548, 0.323, 0.5803], ["Ga", 0.8329, 0.6686, 0.5791], ["Ga", 0.8299, 0.1679, 0.5803], ["N", 0.1666, 0.662, 0.5683], ["N", 0.3307, 0.9965, 0.5677], ["N", 0.1648, 0.168, 0.5678], ["N", 0.3354, 0.4979, 0.5669], ["N", 0.4992, 0.8346, 0.5659], ["N", 0.4931, 0.3265, 0.5667], ["N", 0.6662, 0.668, 0.5666], ["N", 0.8377, 0.0056, 0.5662], ["N", 0.6594, 0.1595, 0.5674], ["N", 0.8251, 0.4947, 0.5673], ["N", 0.0014, 0.8353, 0.5671], ["N", 0.9997, 0.3329, 0.5673], ["Ga", 0.1668, 0.6661, 0.5273], ["Ga", 0.3337, 0.9996, 0.5272], ["Ga", 0.1665, 0.1671, 0.5272], ["Ga", 0.3333, 0.4996, 0.5267], ["Ga", 0.4997, 0.8343, 0.5263], ["Ga", 0.499, 0.3319, 0.5265], ["Ga", 0.6667, 0.667, 0.5263], ["Ga", 0.8349, 0.0016, 0.5264], ["Ga", 0.6652, 0.1648, 0.5271], ["Ga", 0.8319, 0.4989, 0.5269], ["Ga", 0.0008, 0.8344, 0.5268], ["Ga", 0.0003, 0.3332, 0.5269], ["N", 0.0, 0.5, 0.5133], ["N", 0.1667, 0.8333, 0.5133], ["N", 0.0, 0.0, 0.5133], ["N", 0.1667, 0.3333, 0.5133], ["N", 0.3333, 0.6667, 0.5133], ["N", 0.3333, 0.1667, 0.5133], ["N", 0.5, 0.5, 0.5133], ["N", 0.6667, 0.8333, 0.5133], ["N", 0.5, 0.0, 0.5133], ["N", 0.6667, 0.3333, 0.5133], ["N", 0.8333, 0.6667, 0.5133], ["N", 0.8333, 0.1667, 0.5133], ["Ga", 0.0, 0.5, 0.4729], ["Ga", 0.1667, 0.8333, 0.4729], ["Ga", 0.0, 0.0, 0.4729], ["Ga", 0.1667, 0.3333, 0.4729], ["Ga", 0.3333, 0.6667, 0.4729], ["Ga", 0.3333, 0.1667, 0.4729], ["Ga", 0.5, 0.5, 0.4729], ["Ga", 0.6667, 0.8333, 0.4729], ["Ga", 0.5, 0.0, 0.4729], ["Ga", 0.6667, 0.3333, 0.4729], ["Ga", 0.8333, 0.6667, 0.4729], ["Ga", 0.8333, 0.1667, 0.4729], ["N", 0.1667, 0.6667, 0.4596], ["N", 0.3333, 1.0, 0.4596], ["N", 0.1667, 0.1667, 0.4596], ["N", 0.3333, 0.5, 0.4596], ["N", 0.5, 0.8333, 0.4596], ["N", 0.5, 0.3333, 0.4596], ["N", 0.6667, 0.6667, 0.4596], ["N", 0.8333, 1.0, 0.4596], ["N", 0.6667, 0.1667, 0.4596], ["N", 0.8333, 0.5, 0.4596], ["N", 0.0, 0.8333, 0.4596], ["N", 1.0, 0.3333, 0.4596], ["Ga", 0.1667, 0.6667, 0.4191], ["Ga", 0.3333, 1.0, 0.4191], ["Ga", 0.1667, 0.1667, 0.4191], ["Ga", 0.3333, 0.5, 0.4191], ["Ga", 0.5, 0.8333, 0.4191], ["Ga", 0.5, 0.3333, 0.4191], ["Ga", 0.6667, 0.6667, 0.4191], ["Ga", 0.8333, 1.0, 0.4191], ["Ga", 0.6667, 0.1667, 0.4191], ["Ga", 0.8333, 0.5, 0.4191], ["Ga", 0.0, 0.8333, 0.4191], ["Ga", 1.0, 0.3333, 0.4191], ["N", 0.0, 0.5, 0.4059], ["N", 0.1667, 0.8333, 0.4059], ["N", 0.0, 0.0, 0.4059], ["N", 0.1667, 0.3333, 0.4059], ["N", 0.3333, 0.6667, 0.4059], ["N", 0.3333, 0.1667, 0.4059], ["N", 0.5, 0.5, 0.4059], ["N", 0.6667, 0.8333, 0.4059], ["N", 0.5, 0.0, 0.4059], ["N", 0.6667, 0.3333, 0.4059], ["N", 0.8333, 0.6667, 0.4059], ["N", 0.8333, 0.1667, 0.4059], ["Ga", 0.0, 0.5, 0.3654], ["Ga", 0.1667, 0.8333, 0.3654], ["Ga", 0.0, 0.0, 0.3654], ["Ga", 0.1667, 0.3333, 0.3654], ["Ga", 0.3333, 0.6667, 0.3654], ["Ga", 0.3333, 0.1667, 0.3654], ["Ga", 0.5, 0.5, 0.3654], ["Ga", 0.6667, 0.8333, 0.3654], ["Ga", 0.5, 0.0, 0.3654], ["Ga", 0.6667, 0.3333, 0.3654], ["Ga", 0.8333, 0.6667, 0.3654], ["Ga", 0.8333, 0.1667, 0.3654], ["N", 0.1667, 0.6667, 0.3522], ["N", 0.3333, 1.0, 0.3522], ["N", 0.1667, 0.1667, 0.3522], ["N", 0.3333, 0.5, 0.3522], ["N", 0.5, 0.8333, 0.3522], ["N", 0.5, 0.3333, 0.3522], ["N", 0.6667, 0.6667, 0.3522], ["N", 0.8333, 1.0, 0.3522], ["N", 0.6667, 0.1667, 0.3522], ["N", 0.8333, 0.5, 0.3522], ["N", 0.0, 0.8333, 0.3522], ["N", 1.0, 0.3333, 0.3522], ["H", 0.3333, 1.0, 0.3311], ["H", 0.1667, 0.1667, 0.3311], ["H", 0.3333, 0.5, 0.3311], ["H", 0.5, 0.8333, 0.3311], ["H", 0.6667, 0.6667, 0.3311], ["H", 0.6667, 0.1667, 0.3311], ["H", 0.8333, 0.5, 0.3311], ["H", 0.0, 0.8333, 0.3311], ["H", 1.0, 0.3333, 0.3311], ["Ga", 0.0028, 0.5054, 0.0003], ["Ga", 0.1728, 0.8355, 0.0008], ["Ga", 0.0005, 0.0018, 0.0004], ["Ga", 0.1703, 0.3361, 0.9997], ["Ga", 0.3311, 0.6635, 0.0013], ["Ga", 0.3348, 0.1644, 0.9994], ["Ga", 0.4995, 0.502, 0.0016], ["Ga", 0.6646, 0.8349, 0.0007], ["Ga", 0.5019, 0.9995, 0.9999], ["Ga", 0.6738, 0.3372, 0.9976], ["Ga", 0.835, 0.6676, 0.0001], ["Ga", 0.8342, 0.1704, 0.9993], ["N", 0.1685, 0.6688, 0.0146], ["N", 0.3381, 0.002, 0.014], ["N", 0.169, 0.1674, 0.0126], ["N", 0.3321, 0.4986, 0.0147], ["N", 0.4985, 0.8321, 0.0134], ["N", 0.5035, 0.3338, 0.0115], ["N", 0.6683, 0.669, 0.0133], ["N", 0.8333, 0.0027, 0.0133], ["N", 0.6679, 0.1689, 0.0124], ["N", 0.8343, 0.5023, 0.0133], ["N", 0.0036, 0.8359, 0.0125], ["N", 0.0026, 0.3366, 0.0125], ["Ga", 0.1668, 0.6668, 0.0542], ["Ga", 0.3342, 0.0003, 0.0538], ["Ga", 0.1673, 0.167, 0.0534], ["Ga", 0.3325, 0.4996, 0.0543], ["Ga", 0.4996, 0.8333, 0.0538], ["Ga", 0.501, 0.3329, 0.0529], ["Ga", 0.6671, 0.6672, 0.0537], ["Ga", 0.8333, 0.0008, 0.0536], ["Ga", 0.6669, 0.1673, 0.0531], ["Ga", 0.8331, 0.5, 0.0535], ["Ga", 0.0007, 0.8336, 0.0534], ["Ga", 0.0005, 0.334, 0.0532], ["N", 0.0, 0.5, 0.067], ["N", 0.1667, 0.8333, 0.067], ["N", 0.0, 0.0, 0.067], ["N", 0.1667, 0.3333, 0.067], ["N", 0.3333, 0.6667, 0.067], ["N", 0.3333, 0.1667, 0.067], ["N", 0.5, 0.5, 0.067], ["N", 0.6667, 0.8333, 0.067], ["N", 0.5, 0.0, 0.067], ["N", 0.6667, 0.3333, 0.067], ["N", 0.8333, 0.6667, 0.067], ["N", 0.8333, 0.1667, 0.067], ["Ga", 0.0, 0.5, 0.1074], ["Ga", 0.1667, 0.8333, 0.1074], ["Ga", 0.0, 0.0, 0.1074], ["Ga", 0.1667, 0.3333, 0.1074], ["Ga", 0.3333, 0.6667, 0.1074], ["Ga", 0.3333, 0.1667, 0.1074], ["Ga", 0.5, 0.5, 0.1074], ["Ga", 0.6667, 0.8333, 0.1074], ["Ga", 0.5, 0.0, 0.1074], ["Ga", 0.6667, 0.3333, 0.1074], ["Ga", 0.8333, 0.6667, 0.1074], ["Ga", 0.8333, 0.1667, 0.1074], ["N", 0.1667, 0.6667, 0.1207], ["N", 0.3333, 1.0, 0.1207], ["N", 0.1667, 0.1667, 0.1207], ["N", 0.3333, 0.5, 0.1207], ["N", 0.5, 0.8333, 0.1207], ["N", 0.5, 0.3333, 0.1207], ["N", 0.6667, 0.6667, 0.1207], ["N", 0.8333, 1.0, 0.1207], ["N", 0.6667, 0.1667, 0.1207], ["N", 0.8333, 0.5, 0.1207], ["N", 0.0, 0.8333, 0.1207], ["N", 1.0, 0.3333, 0.1207], ["Ga", 0.1667, 0.6667, 0.1611], ["Ga", 0.3333, 1.0, 0.1611], ["Ga", 0.1667, 0.1667, 0.1611], ["Ga", 0.3333, 0.5, 0.1611], ["Ga", 0.5, 0.8333, 0.1611], ["Ga", 0.5, 0.3333, 0.1611], ["Ga", 0.6667, 0.6667, 0.1611], ["Ga", 0.8333, 1.0, 0.1611], ["Ga", 0.6667, 0.1667, 0.1611], ["Ga", 0.8333, 0.5, 0.1611], ["Ga", 0.0, 0.8333, 0.1611], ["Ga", 1.0, 0.3333, 0.1611], ["N", 0.0, 0.5, 0.1744], ["N", 0.1667, 0.8333, 0.1744], ["N", 0.0, 0.0, 0.1744], ["N", 0.1667, 0.3333, 0.1744], ["N", 0.3333, 0.6667, 0.1744], ["N", 0.3333, 0.1667, 0.1744], ["N", 0.5, 0.5, 0.1744], ["N", 0.6667, 0.8333, 0.1744], ["N", 0.5, 0.0, 0.1744], ["N", 0.6667, 0.3333, 0.1744], ["N", 0.8333, 0.6667, 0.1744], ["N", 0.8333, 0.1667, 0.1744], ["Ga", 0.0, 0.5, 0.2149], ["Ga", 0.1667, 0.8333, 0.2149], ["Ga", 0.0, 0.0, 0.2149], ["Ga", 0.1667, 0.3333, 0.2149], ["Ga", 0.3333, 0.6667, 0.2149], ["Ga", 0.3333, 0.1667, 0.2149], ["Ga", 0.5, 0.5, 0.2149], ["Ga", 0.6667, 0.8333, 0.2149], ["Ga", 0.5, 0.0, 0.2149], ["Ga", 0.6667, 0.3333, 0.2149], ["Ga", 0.8333, 0.6667, 0.2149], ["Ga", 0.8333, 0.1667, 0.2149], ["N", 0.1667, 0.6667, 0.2281], ["N", 0.3333, 1.0, 0.2281], ["N", 0.1667, 0.1667, 0.2281], ["N", 0.3333, 0.5, 0.2281], ["N", 0.5, 0.8333, 0.2281], ["N", 0.5, 0.3333, 0.2281], ["N", 0.6667, 0.6667, 0.2281], ["N", 0.8333, 1.0, 0.2281], ["N", 0.6667, 0.1667, 0.2281], ["N", 0.8333, 0.5, 0.2281], ["N", 0.0, 0.8333, 0.2281], ["N", 1.0, 0.3333, 0.2281], ["H", 0.3333, 1.0, 0.2492], ["H", 0.1667, 0.1667, 0.2492], ["H", 0.3333, 0.5, 0.2492], ["H", 0.5, 0.8333, 0.2492], ["H", 0.6667, 0.6667, 0.2492], ["H", 0.6667, 0.1667, 0.2492], ["H", 0.8333, 0.5, 0.2492], ["H", 0.0, 0.8333, 0.2492], ["H", 1.0, 0.3333, 0.2492], ["O", 0.965, 0.3213, 0.8629], ["O", 0.1704, 0.3238, 0.9609], ["O", 0.6557, 0.121, 0.8454], ["O", 0.2182, 0.841, 0.9636], ["O", 0.004, 0.3819, 0.6748], ["O", 0.2192, 0.222, 0.6618], ["O", 0.9151, 0.1037, 0.7603], ["Ga", 0.3366, 0.2886, 0.6919], ["Ga", 0.3804, 0.6491, 0.6896], ["O", 0.1325, 0.3993, 0.766], ["Ga", 0.2365, 0.5216, 0.7947], ["O", 0.7196, 0.3556, 0.96], ["Ga", 0.5272, 0.3372, 0.913], ["O", 0.6398, 0.6059, 0.8653], ["O", 0.6108, 0.6717, 0.6584], ["O", 0.1981, 0.3822, 0.619], ["Ga", 0.0353, 0.4503, 0.892], ["O", 0.1804, 0.3436, 0.814], ["O", 0.4942, 0.1048, 0.7145], ["Nb", 0.4757, 0.9685, 0.8342], ["Ga", 0.0694, 0.5526, 0.6918], ["Ga", 0.2157, 0.4247, 0.7327], ["Ga", 0.972, 0.6434, 0.6357], ["Ga", 0.5032, 0.8291, 0.7823], ["O", 0.3094, 0.4863, 0.6674], ["O", 0.6184, 0.8992, 0.8148], ["O", 0.5858, 0.9344, 0.7524], ["Nb", 0.9981, 0.7796, 0.7025], ["O", 0.1696, 0.59, 0.8205], ["O", 0.3986, 0.6428, 0.7784], ["O", 0.8272, 0.1887, 0.6184], ["O", 0.107, 0.6841, 0.6639], ["O", 0.78, 0.7144, 0.7034], ["O", 0.1428, 0.804, 0.6188], ["Ga", 0.6484, 0.6556, 0.9016], ["Nb", 0.3625, 0.0114, 0.938], ["Ga", 0.5475, 0.8645, 0.9364], ["Ga", 0.82, 0.284, 0.8379], ["Ga", 0.0935, 0.7978, 0.8887], ["O", 0.2333, 0.9532, 0.9097], ["O", 0.5135, 0.9934, 0.9613], ["O", 0.7924, 0.8347, 0.9112], ["Nb", 0.6052, 0.5704, 0.7234], ["O", 0.6808, 0.0278, 0.9166], ["O", 0.4672, 0.3547, 0.8247], ["Ga", 0.0405, 0.2125, 0.7898], ["Ga", 0.8452, 0.5267, 0.9387], ["O", 0.4022, 0.8153, 0.858], ["Ga", 0.013, 0.001, 0.849], ["O", 0.6826, 0.5151, 0.9168], ["O", 0.3059, 0.6342, 0.9638], ["O", 0.5175, 0.4837, 0.6177], ["O", 0.0884, 0.2552, 0.7146], ["Ga", 0.7528, 0.0501, 0.7406], ["Nb", 0.6443, 0.2624, 0.7017], ["Ga", 0.6863, 0.5807, 0.6407], ["O", 0.9477, 0.5924, 0.7097], ["O", 0.9752, 0.002, 0.9618], ["O", 0.0154, 0.5559, 0.9637], ["O", 0.0166, 0.6855, 0.922], ["Nb", 0.6168, 0.444, 0.848], ["O", 0.962, 0.1481, 0.662], ["O", 0.4986, 0.667, 0.9188], ["O", 0.6971, 0.2281, 0.6672], ["Ga", 0.0059, 0.1775, 0.9463], ["O", 0.956, 0.4817, 0.618], ["Ga", 0.8351, 0.0362, 0.6355], ["O", 0.3239, 0.0115, 0.6634], ["O", 0.7682, 0.4204, 0.8405], ["O", 0.1547, 0.1531, 0.7671], ["Ga", 0.1229, 0.3239, 0.6549], ["O", 0.5353, 0.179, 0.9226], ["Ga", 0.3845, 0.52, 0.6326], ["O", 0.6655, 0.8365, 0.9621], ["Ga", 0.3448, 0.2004, 0.8472], ["Ga", 0.7965, 0.0221, 0.8227], ["Ga", 0.5388, 0.847, 0.6377], ["O", 0.4061, 0.9112, 0.7997], ["O", 0.5429, 0.7106, 0.709], ["O", 0.1164, 0.645, 0.8792], ["O", 0.8763, 0.2097, 0.8099], ["O", 0.8513, 0.1873, 0.9609], ["O", 0.4575, 0.9524, 0.6212], ["Ga", 0.7343, 0.2181, 0.9345], ["Ga", 0.1374, 0.3308, 0.8504], ["O", 0.6916, 0.9467, 0.6634], ["Nb", 0.0565, 0.082, 0.7362], ["O", 0.2228, 0.5739, 0.7125], ["O", 0.3643, 0.052, 0.843], ["O", 0.0165, 0.8555, 0.864], ["O", 0.1867, 0.8385, 0.7112], ["Ga", 0.4594, 0.1791, 0.6422], ["O", 0.3294, 0.1235, 0.9619], ["O", 0.9952, 0.0214, 0.6195], ["O", 0.3627, 0.8222, 0.9247], ["O", 0.8402, 0.0056, 0.7111], ["O", 0.1702, 0.5105, 0.9226], ["O", 0.3778, 0.3699, 0.9172], ["O", 0.3968, 0.7874, 0.6658], ["O", 0.03, 0.8915, 0.6698], ["O", 0.4918, 0.2868, 0.675], ["Ga", 0.8256, 0.8338, 0.9485], ["O", 0.0005, 0.8915, 0.7333], ["O", 0.1757, 0.1795, 0.8575], ["O", 0.8653, 0.3865, 0.9149], ["O", 0.385, 0.43, 0.7191], ["O", 0.6418, 0.6116, 0.7572], ["O", 0.4612, 0.5027, 0.9648], ["O", 0.2302, 0.4844, 0.8722], ["Ga", 0.1366, 0.0453, 0.6452], ["O", 0.2397, 0.1254, 0.7133], ["Ga", 0.2779, 0.8379, 0.6469], ["Ga", 0.2468, 0.6433, 0.8538], ["Ga", 0.3131, 0.014, 0.7027], ["Nb", 0.1767, 0.6762, 0.9389], ["O", 0.7965, 0.5083, 0.6545], ["O", 0.7834, 0.2149, 0.7187], ["Ga", 0.7949, 0.3353, 0.6368], ["Nb", 0.3439, 0.4925, 0.9371], ["O", 0.3048, 0.1311, 0.6192], ["O", 0.9681, 0.0321, 0.8137], ["O", 0.4028, 0.6784, 0.6164], ["O", 0.8458, 0.9999, 0.8605], ["O", 0.8419, 0.6856, 0.617], ["O", 0.6453, 0.4174, 0.7187], ["O", 0.8302, 0.6782, 0.9616], ["Ga", 0.8213, 0.0169, 0.8969], ["Ga", 0.9125, 0.1973, 0.6947], ["O", 0.6901, 0.8887, 0.614], ["Ga", 0.7071, 0.8249, 0.6875], ["O", 0.9848, 0.1595, 0.9099], ["O", 0.5049, 0.3071, 0.8747], ["O", 0.6195, 0.2814, 0.6185]]}, "definitions": "The barrier for holes is the channel's valence edge less the insulator's, and that for electrons is the insulator's conduction edge less the channel's. By our own rule, the glass's valence edge passes over one filled level for every 20 anions, which in oxides usually puts it 0.2 to 0.7 eV under the highest, and with nitrogen can put it further. Its conduction edge passes over up to as many empty levels that are spread over fewer than ten atoms.", "run_times": ["r²SCAN and HSE06 on the channel's crystal (4 atoms): 11 s on 16 vCPUs (Intel Xeon).", "melt, quench and vibrations of the glass with PET-MAD, 6 runs (119 atoms): 2,538 to 2,994 s each on 4 vCPUs (AMD EPYC).", "r²SCAN relaxation of the glass in the DFT code, 6 runs (119 atoms): 226 to 784 s each on 16 vCPUs (AMD EPYC).", "levels of the glass in the DFT code, once with HSE06 and twice with dielectric-dependent PBE0, 6 runs (119 atoms): 378 to 863 s each on 16 vCPUs (AMD EPYC, Intel Xeon).", "melt and quench of the insulator on the channel with PET-MAD, 10 runs (301 atoms): 961 to 3,075 s each on 16 vCPUs (AMD EPYC, Intel Xeon).", "r²SCAN relaxation of the stack in the DFT code, 10 runs (391 atoms): 433 to 1,343 s each on 16 vCPUs (AMD EPYC, Intel Xeon)."]}